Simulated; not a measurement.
{"formula": "ZnTeO3", "space_group": "Pbca", "property": "band gap", "method": {"name": "HSE06, without phonons or spin–orbit coupling, but for the values that name the coupling", "program": "dft"}, "notes": ["HSE06's band edges were sought on its k-mesh, at points where the ground state's bands lie at or near their edges, and where its own levels pointed to a narrower gap. So a place that symmetry doesn't fix is usually taken from those bands, and is only rough.", "The change that spin–orbit coupling makes to the gap is from HSE06 made self-consistent with it.", "Coordinates of k are in the reciprocal axes of the conventional cell."], "caution": "The crystal's structure or ground state is in some doubt; see the notes after the results.", "structure": {"cell": {"a": 6.341, "b": 12.32, "c": 7.375}, "sites": [["Zn", "8c", 0.121, 0.0899, 0.11], ["Te", "8c", 0.0903, 0.1433, 0.5619], ["O", "8c", 0.03, 0.59, 0.1567], ["O", "8c", 0.1561, 0.5649, 0.5362], ["O", "8c", 0.1953, 0.2245, 0.9734]], "relaxed_in": "r²SCAN", "starting_structure": "a measured one from the Crystallography Open Database"}, "values": {"band_gap_eV": 4.91, "gap_type": "direct", "valence_top_at": "near k = (0.19, 0, 0.44)", "conduction_bottom_at": "near k = (0.19, 0, 0.44)", "least_direct_gap_eV": 4.91, "band_gap_with_spin_orbit_eV": 4.86, "least_direct_gap_with_spin_orbit_eV": 4.86}, "ground_state": {"method": "r²SCAN", "program": "dft", "energy_above_hull_meV_per_atom": 0, "band_gap_eV": 4.01, "band_gap_with_spin_orbit_eV": 3.96, "magnetic_order": "none"}, "notes_on_the_results": {"notes": ["The remaining notes are on the crystal's structure and ground state.", "Learned potentials relaxed some other structures of this formula and put them higher, and DFT didn't calculate them, so one may still be lower."], "on_the_method": {"known_error": "In our tests on crystals other than halides to which it gave 4 to 6 eV, HSE06 missed 14 measured band gaps by 0.4 eV on average, nearly always too narrow, and 28 edges of absorption by as much, either way."}}, "run_times": {"this_property": ["HSE06 single point with band energies, 2 runs (40 atoms, bands at 3 k-points): 2.0 min (8 k-points) and 5.3 min (12 k-points) on 16 vCPUs (AMD EPYC).", "HSE06+SOC single point with band energies (40 atoms, 8 k-points, bands at 3 k-points): 2.6 h on 8 vCPUs (AMD EPYC).", "Together these used 23 vCPU-hours."]}}